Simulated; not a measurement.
{"material": "amorphous Ho₀.₆Dy₀.₄O₁.₅ on GaN", "family": "amorphous insulators on GaN and silicon carbide", "design": {"channel": "GaN", "host": "Ho", "guest": "Dy", "share": 0.4, "nitrogen": 0}, "what": "one periodic stack of partly crystallised Ho₀.₆Dy₀.₄O₁.₅ and GaN(0001), with two interfaces", "formula": "Dy16Ga120Ho24H18N120O69", "method": "Quenched from the melt with the learned potential PET-MAD, and partly relaxed in r²SCAN (our DFT code) with the channel's inner planes held. The barriers use this stack's line-up, HSE06 edges for the channel, and dielectric-dependent PBE0 edges for the vibrating glass. The channel is two mirrored halves, whose backs are capped with hydrogen and face each other across a gap.", "check_against_measurements": {"summary": "Barriers for holes were compared with 18 photoemission values from three groups, mostly of simple oxides on GaN. A change of insulator within one group's values was 0.63 eV off, against 1.03 eV for predicting no change, but among the metal oxides alone it was hardly better than predicting no change. Barriers for electrons failed the same check (1.6 eV off, no better than no change), and oxynitrides, the interface's own dipole and the other properties are unchecked.", "properties": {"barrier for holes": {"bar": "missed, with an error in a change of 0.63 eV, where 0.5 was allowed and predicting no change gives 1.03", "least_change_taken_as_resolved": "0.65 eV"}}, "failed": {"barrier for electrons": "an error in a change of 1.63 eV, against a bar of 0.50 and 1.60 for predicting no change"}}, "known_limit": "Against 12 measured cases on GaN and SiC, ten of this method's conduction edges were within about 0.8 eV, as often high as low. MgO's was about 3 eV too low, and that of an oxide of Al and Ti 1.5 eV too high. So a change in the barrier for electrons between insulators was no better than predicting none. Where our DFT code holds a lanthanide's 4f shell in the core, it uses pslibrary's PAW files with an added f projector. That projector was set by agreement with VASP, so a repeat in VASP isn't wholly independent.", "caveats": ["The learned potential treated Dy as Y. DFT has Dy with its 4f shell in the core, so the edges leave out any 4f levels.", "The learned potential treated Ho as Y. DFT has Ho with its 4f shell in the core, so the edges leave out any 4f levels.", "By our own rule, a cell is partly crystallised if its cations' strongest Bragg peak is over half a perfect crystal's. Glassy ones have 0.15 to 0.4 of it, and some lie between.", "The hybrid's gaps of these glasses can miss those of real films by about 2 eV either way. Silica's is 9.9 eV against a measured 8.9 (Afanas'ev and Stesmans, 2000), and MgO's barriers on GaN are 2.3 eV for holes and 0.1 for electrons, against a measured 1.2 and 2.8 (Supardan and colleagues, 2019)."], "quench_ps": 13.8, "partly_crystallised": true, "strongest_bragg_peak_of_the_cations": 0.671, "barriers_ev": {"electrons": 0.799, "holes": 1.416}, "r2scan_gap_at_one_k_point_ev": 2.197, "largest_force_left_ev_angstrom": 0.09, "structure_from_learned_potential": {"lattice_angstrom": [[9.567, 5.524, 0.0], [-9.567, 5.524, 0.0], [0.0, 0.0, 45.593]], "sites_fractional": [["Ga", 0.0003, 0.5017, 0.6161], ["Ga", 0.1647, 0.8301, 0.6173], ["Ga", 0.0031, 0.9985, 0.6151], ["Ga", 0.1662, 0.3312, 0.6174], ["Ga", 0.3351, 0.6638, 0.6153], ["Ga", 0.3324, 0.1635, 0.6166], ["Ga", 0.4965, 0.4931, 0.6153], ["Ga", 0.6632, 0.8319, 0.6134], ["Ga", 0.5006, 0.0001, 0.6147], ["Ga", 0.6684, 0.3339, 0.6156], ["Ga", 0.8258, 0.6674, 0.6183], ["Ga", 0.834, 0.1684, 0.6126], ["N", 0.1677, 0.6661, 0.6021], ["N", 0.3298, 0.9969, 0.6019], ["N", 0.168, 0.1667, 0.6019], ["N", 0.3316, 0.496, 0.6014], ["N", 0.4975, 0.8325, 0.6005], ["N", 0.4989, 0.3281, 0.6015], ["N", 0.6618, 0.6631, 0.6013], ["N", 0.835, 0.999, 0.6011], ["N", 0.6663, 0.1666, 0.6004], ["N", 0.8339, 0.5038, 0.6025], ["N", 0.9974, 0.8289, 0.6023], ["N", 0.0032, 0.3367, 0.6015], ["Ga", 0.1669, 0.6669, 0.559], ["Ga", 0.3323, 0.9995, 0.559], ["Ga", 0.1672, 0.1672, 0.5589], ["Ga", 0.3331, 0.4993, 0.5588], ["Ga", 0.4993, 0.8332, 0.5581], ["Ga", 0.4997, 0.3322, 0.5587], ["Ga", 0.6664, 0.6656, 0.5586], ["Ga", 0.8339, 0.9997, 0.5582], ["Ga", 0.6662, 0.1667, 0.558], ["Ga", 0.8336, 0.501, 0.5593], ["Ga", 0.9995, 0.832, 0.5592], ["Ga", 0.0016, 0.3348, 0.5586], ["N", 0.0, 0.5, 0.5444], ["N", 0.1667, 0.8333, 0.5444], ["N", 0.0, 0.0, 0.5444], ["N", 0.1667, 0.3333, 0.5444], ["N", 0.3333, 0.6667, 0.5444], ["N", 0.3333, 0.1667, 0.5444], ["N", 0.5, 0.5, 0.5444], ["N", 0.6667, 0.8333, 0.5444], ["N", 0.5, 0.0, 0.5444], ["N", 0.6667, 0.3333, 0.5444], ["N", 0.8333, 0.6667, 0.5444], ["N", 0.8333, 0.1667, 0.5444], ["Ga", 0.0, 0.5, 0.5015], ["Ga", 0.1667, 0.8333, 0.5015], ["Ga", 0.0, 0.0, 0.5015], ["Ga", 0.1667, 0.3333, 0.5015], ["Ga", 0.3333, 0.6667, 0.5015], ["Ga", 0.3333, 0.1667, 0.5015], ["Ga", 0.5, 0.5, 0.5015], ["Ga", 0.6667, 0.8333, 0.5015], ["Ga", 0.5, 0.0, 0.5015], ["Ga", 0.6667, 0.3333, 0.5015], ["Ga", 0.8333, 0.6667, 0.5015], ["Ga", 0.8333, 0.1667, 0.5015], ["N", 0.1667, 0.6667, 0.4874], ["N", 0.3333, 1.0, 0.4874], ["N", 0.1667, 0.1667, 0.4874], ["N", 0.3333, 0.5, 0.4874], ["N", 0.5, 0.8333, 0.4874], ["N", 0.5, 0.3333, 0.4874], ["N", 0.6667, 0.6667, 0.4874], ["N", 0.8333, 1.0, 0.4874], ["N", 0.6667, 0.1667, 0.4874], ["N", 0.8333, 0.5, 0.4874], ["N", 0.0, 0.8333, 0.4874], ["N", 1.0, 0.3333, 0.4874], ["Ga", 0.1667, 0.6667, 0.4445], ["Ga", 0.3333, 1.0, 0.4445], ["Ga", 0.1667, 0.1667, 0.4445], ["Ga", 0.3333, 0.5, 0.4445], ["Ga", 0.5, 0.8333, 0.4445], ["Ga", 0.5, 0.3333, 0.4445], ["Ga", 0.6667, 0.6667, 0.4445], ["Ga", 0.8333, 1.0, 0.4445], ["Ga", 0.6667, 0.1667, 0.4445], ["Ga", 0.8333, 0.5, 0.4445], ["Ga", 0.0, 0.8333, 0.4445], ["Ga", 1.0, 0.3333, 0.4445], ["N", 0.0, 0.5, 0.4305], ["N", 0.1667, 0.8333, 0.4305], ["N", 0.0, 0.0, 0.4305], ["N", 0.1667, 0.3333, 0.4305], ["N", 0.3333, 0.6667, 0.4305], ["N", 0.3333, 0.1667, 0.4305], ["N", 0.5, 0.5, 0.4305], ["N", 0.6667, 0.8333, 0.4305], ["N", 0.5, 0.0, 0.4305], ["N", 0.6667, 0.3333, 0.4305], ["N", 0.8333, 0.6667, 0.4305], ["N", 0.8333, 0.1667, 0.4305], ["Ga", 0.0, 0.5, 0.3875], ["Ga", 0.1667, 0.8333, 0.3875], ["Ga", 0.0, 0.0, 0.3875], ["Ga", 0.1667, 0.3333, 0.3875], ["Ga", 0.3333, 0.6667, 0.3875], ["Ga", 0.3333, 0.1667, 0.3875], ["Ga", 0.5, 0.5, 0.3875], ["Ga", 0.6667, 0.8333, 0.3875], ["Ga", 0.5, 0.0, 0.3875], ["Ga", 0.6667, 0.3333, 0.3875], ["Ga", 0.8333, 0.6667, 0.3875], ["Ga", 0.8333, 0.1667, 0.3875], ["N", 0.1667, 0.6667, 0.3735], ["N", 0.3333, 1.0, 0.3735], ["N", 0.1667, 0.1667, 0.3735], ["N", 0.3333, 0.5, 0.3735], ["N", 0.5, 0.8333, 0.3735], ["N", 0.5, 0.3333, 0.3735], ["N", 0.6667, 0.6667, 0.3735], ["N", 0.8333, 1.0, 0.3735], ["N", 0.6667, 0.1667, 0.3735], ["N", 0.8333, 0.5, 0.3735], ["N", 0.0, 0.8333, 0.3735], ["N", 1.0, 0.3333, 0.3735], ["H", 0.3333, 1.0, 0.3511], ["H", 0.1667, 0.1667, 0.3511], ["H", 0.3333, 0.5, 0.3511], ["H", 0.5, 0.8333, 0.3511], ["H", 0.6667, 0.6667, 0.3511], ["H", 0.6667, 0.1667, 0.3511], ["H", 0.8333, 0.5, 0.3511], ["H", 0.0, 0.8333, 0.3511], ["H", 1.0, 0.3333, 0.3511], ["Ga", 0.01, 0.5014, 0.0015], ["Ga", 0.1689, 0.8305, 0.9991], ["Ga", 0.0001, 0.0057, 0.9988], ["Ga", 0.1739, 0.3324, 0.9989], ["Ga", 0.3399, 0.6668, 0.9985], ["Ga", 0.3305, 0.1605, 0.9988], ["Ga", 0.5031, 0.5017, 0.9974], ["Ga", 0.6727, 0.8442, 0.0], ["Ga", 0.5003, 0.0009, 0.9986], ["Ga", 0.6707, 0.3411, 0.9994], ["Ga", 0.8354, 0.6714, 0.0095], ["Ga", 0.8334, 0.1732, 0.9995], ["N", 0.1746, 0.6691, 0.0144], ["N", 0.3328, 0.997, 0.014], ["N", 0.1676, 0.165, 0.0142], ["N", 0.339, 0.5017, 0.0136], ["N", 0.5026, 0.836, 0.0137], ["N", 0.4996, 0.3338, 0.0126], ["N", 0.667, 0.6705, 0.0139], ["N", 0.8371, 0.0075, 0.0145], ["N", 0.6652, 0.1713, 0.0137], ["N", 0.8401, 0.5048, 0.0147], ["N", 0.0039, 0.8385, 0.0139], ["N", 0.0054, 0.3332, 0.0141], ["Ga", 0.1687, 0.6675, 0.0568], ["Ga", 0.3339, 0.0001, 0.0564], ["Ga", 0.1671, 0.1669, 0.0565], ["Ga", 0.3338, 0.5001, 0.0562], ["Ga", 0.4995, 0.8337, 0.0564], ["Ga", 0.4993, 0.333, 0.0559], ["Ga", 0.6633, 0.6667, 0.0576], ["Ga", 0.8341, 0.0013, 0.0568], ["Ga", 0.6661, 0.1665, 0.0564], ["Ga", 0.834, 0.498, 0.0581], ["Ga", 0.0036, 0.8371, 0.0577], ["Ga", 0.001, 0.3323, 0.0567], ["N", 0.0, 0.5, 0.071], ["N", 0.1667, 0.8333, 0.071], ["N", 0.0, 0.0, 0.071], ["N", 0.1667, 0.3333, 0.071], ["N", 0.3333, 0.6667, 0.071], ["N", 0.3333, 0.1667, 0.071], ["N", 0.5, 0.5, 0.071], ["N", 0.6667, 0.8333, 0.071], ["N", 0.5, 0.0, 0.071], ["N", 0.6667, 0.3333, 0.071], ["N", 0.8333, 0.6667, 0.071], ["N", 0.8333, 0.1667, 0.071], ["Ga", 0.0, 0.5, 0.1139], ["Ga", 0.1667, 0.8333, 0.1139], ["Ga", 0.0, 0.0, 0.1139], ["Ga", 0.1667, 0.3333, 0.1139], ["Ga", 0.3333, 0.6667, 0.1139], ["Ga", 0.3333, 0.1667, 0.1139], ["Ga", 0.5, 0.5, 0.1139], ["Ga", 0.6667, 0.8333, 0.1139], ["Ga", 0.5, 0.0, 0.1139], ["Ga", 0.6667, 0.3333, 0.1139], ["Ga", 0.8333, 0.6667, 0.1139], ["Ga", 0.8333, 0.1667, 0.1139], ["N", 0.1667, 0.6667, 0.128], ["N", 0.3333, 1.0, 0.128], ["N", 0.1667, 0.1667, 0.128], ["N", 0.3333, 0.5, 0.128], ["N", 0.5, 0.8333, 0.128], ["N", 0.5, 0.3333, 0.128], ["N", 0.6667, 0.6667, 0.128], ["N", 0.8333, 1.0, 0.128], ["N", 0.6667, 0.1667, 0.128], ["N", 0.8333, 0.5, 0.128], ["N", 0.0, 0.8333, 0.128], ["N", 1.0, 0.3333, 0.128], ["Ga", 0.1667, 0.6667, 0.1709], ["Ga", 0.3333, 1.0, 0.1709], ["Ga", 0.1667, 0.1667, 0.1709], ["Ga", 0.3333, 0.5, 0.1709], ["Ga", 0.5, 0.8333, 0.1709], ["Ga", 0.5, 0.3333, 0.1709], ["Ga", 0.6667, 0.6667, 0.1709], ["Ga", 0.8333, 1.0, 0.1709], ["Ga", 0.6667, 0.1667, 0.1709], ["Ga", 0.8333, 0.5, 0.1709], ["Ga", 0.0, 0.8333, 0.1709], ["Ga", 1.0, 0.3333, 0.1709], ["N", 0.0, 0.5, 0.1849], ["N", 0.1667, 0.8333, 0.1849], ["N", 0.0, 0.0, 0.1849], ["N", 0.1667, 0.3333, 0.1849], ["N", 0.3333, 0.6667, 0.1849], ["N", 0.3333, 0.1667, 0.1849], ["N", 0.5, 0.5, 0.1849], ["N", 0.6667, 0.8333, 0.1849], ["N", 0.5, 0.0, 0.1849], ["N", 0.6667, 0.3333, 0.1849], ["N", 0.8333, 0.6667, 0.1849], ["N", 0.8333, 0.1667, 0.1849], ["Ga", 0.0, 0.5, 0.2279], ["Ga", 0.1667, 0.8333, 0.2279], ["Ga", 0.0, 0.0, 0.2279], ["Ga", 0.1667, 0.3333, 0.2279], ["Ga", 0.3333, 0.6667, 0.2279], ["Ga", 0.3333, 0.1667, 0.2279], ["Ga", 0.5, 0.5, 0.2279], ["Ga", 0.6667, 0.8333, 0.2279], ["Ga", 0.5, 0.0, 0.2279], ["Ga", 0.6667, 0.3333, 0.2279], ["Ga", 0.8333, 0.6667, 0.2279], ["Ga", 0.8333, 0.1667, 0.2279], ["N", 0.1667, 0.6667, 0.2419], ["N", 0.3333, 1.0, 0.2419], ["N", 0.1667, 0.1667, 0.2419], ["N", 0.3333, 0.5, 0.2419], ["N", 0.5, 0.8333, 0.2419], ["N", 0.5, 0.3333, 0.2419], ["N", 0.6667, 0.6667, 0.2419], ["N", 0.8333, 1.0, 0.2419], ["N", 0.6667, 0.1667, 0.2419], ["N", 0.8333, 0.5, 0.2419], ["N", 0.0, 0.8333, 0.2419], ["N", 1.0, 0.3333, 0.2419], ["H", 0.3333, 1.0, 0.2643], ["H", 0.1667, 0.1667, 0.2643], ["H", 0.3333, 0.5, 0.2643], ["H", 0.5, 0.8333, 0.2643], ["H", 0.6667, 0.6667, 0.2643], ["H", 0.6667, 0.1667, 0.2643], ["H", 0.8333, 0.5, 0.2643], ["H", 0.0, 0.8333, 0.2643], ["H", 1.0, 0.3333, 0.2643], ["O", 0.3092, 0.1352, 0.9591], ["O", 0.7223, 0.123, 0.9001], ["Ho", 0.8843, 0.3902, 0.7514], ["Dy", 0.6553, 0.0133, 0.7421], ["Ho", 0.9522, 0.6521, 0.6852], ["Ho", 0.3337, 0.3257, 0.6863], ["O", 0.818, 0.1881, 0.7723], ["O", 0.5251, 0.8244, 0.7126], ["Dy", 0.3756, 0.3196, 0.9316], ["Dy", 0.0759, 0.9514, 0.8097], ["Ho", 0.8388, 0.3198, 0.682], ["O", 0.016, 0.8183, 0.7201], ["O", 0.2084, 0.1452, 0.9003], ["O", 0.8649, 0.7532, 0.7877], ["O", 0.341, 0.9866, 0.7101], ["O", 0.3627, 0.5131, 0.7096], ["O", 0.9094, 0.4695, 0.9033], ["O", 0.3028, 0.4668, 0.837], ["O", 0.9965, 0.0428, 0.7777], ["Ho", 0.6527, 0.7294, 0.8098], ["Ho", 0.3323, 0.3505, 0.8022], ["O", 0.2317, 0.6924, 0.8396], ["O", 0.6596, 0.8455, 0.7698], ["Dy", 0.3798, 0.8591, 0.809], ["Dy", 0.863, 0.585, 0.8132], ["Dy", 0.1537, 0.9836, 0.6863], ["O", 0.3431, 0.6579, 0.6558], ["O", 0.5268, 0.5179, 0.957], ["O", 0.5095, 0.5421, 0.7802], ["O", 0.9862, 0.9988, 0.9585], ["O", 0.4468, 0.0494, 0.8353], ["O", 0.2242, 0.156, 0.8351], ["Ho", 0.6515, 0.9556, 0.8677], ["Ho", 0.6306, 0.1911, 0.9343], ["Dy", 0.1329, 0.4453, 0.931], ["O", 0.1731, 0.332, 0.658], ["O", 0.0233, 0.2881, 0.8388], ["O", 0.2457, 0.9037, 0.8969], ["Ho", 0.5171, 0.1722, 0.6829], ["Dy", 0.3298, 0.8215, 0.9311], ["O", 0.4982, 0.2356, 0.9045], ["O", 0.6873, 0.8643, 0.9603], ["O", 0.7337, 0.1469, 0.8361], ["O", 0.0018, 0.5056, 0.6578], ["O", 0.1587, 0.3522, 0.7797], ["Ho", 0.8368, 0.0046, 0.6741], ["Ho", 0.8524, 0.0529, 0.9315], ["O", 0.5182, 0.7932, 0.8347], ["O", 0.667, 0.6547, 0.7254], ["Ho", 0.5842, 0.6579, 0.681], ["O", 0.746, 0.8649, 0.9002], ["O", 0.006, 0.3469, 0.7162], ["O", 0.8249, 0.485, 0.7172], ["Ho", 0.051, 0.2031, 0.7429], ["Ho", 0.8767, 0.3048, 0.8716], ["O", 0.6796, 0.3284, 0.6557], ["Dy", 0.6072, 0.1967, 0.8037], ["O", 0.6607, 0.8384, 0.6538], ["O", 0.8149, 0.1825, 0.9598], ["O", 0.8566, 0.0193, 0.7215], ["Ho", 0.8501, 0.8407, 0.7463], ["Ho", 0.8883, 0.5671, 0.9397], ["Ho", 0.4554, 0.661, 0.7475], ["O", 0.0194, 0.5665, 0.7795], ["Dy", 0.3525, 0.1026, 0.7498], ["O", 0.8233, 0.9286, 0.8377], ["O", 0.9533, 0.494, 0.842], ["O", 0.0136, 0.2602, 0.9014], ["Ho", 0.3493, 0.0955, 0.8722], ["Ho", 0.5532, 0.7033, 0.9327], ["O", 0.9503, 0.7484, 0.9081], ["O", 0.484, 0.8114, 0.8998], ["O", 0.8036, 0.6748, 0.6588], ["O", 0.1724, 0.6705, 0.7084], ["Dy", 0.6152, 0.4553, 0.7485], ["O", 0.6996, 0.3834, 0.9598], ["O", 0.3557, 0.6666, 0.9577], ["O", 0.3099, 0.7014, 0.7733], ["O", 0.329, 0.1558, 0.6583], ["O", 0.4963, 0.0037, 0.6548], ["O", 0.4805, 0.2956, 0.718], ["O", 0.2045, 0.6268, 0.9018], ["Dy", 0.1765, 0.4994, 0.6847], ["O", 0.4902, 0.4732, 0.6556], ["O", 0.0123, 0.7903, 0.8428], ["O", 0.2033, 0.3363, 0.9594], ["O", 0.6813, 0.1798, 0.7129], ["Dy", 0.8894, 0.12, 0.8102], ["O", 0.1568, 0.8211, 0.6584], ["Ho", 0.3679, 0.8311, 0.683], ["Ho", 0.3599, 0.6384, 0.8688], ["Dy", 0.8412, 0.7821, 0.8706], ["O", 0.4898, 0.0001, 0.9581], ["O", 0.5051, 0.0325, 0.7722], ["Dy", 0.1293, 0.4967, 0.8124], ["O", 0.7097, 0.613, 0.8411], ["O", 0.0219, 0.5093, 0.9617], ["O", 0.8444, 0.1741, 0.6529], ["O", 0.0095, 0.9991, 0.656], ["O", 0.4523, 0.2621, 0.7823], ["O", 0.2148, 0.9205, 0.7808], ["O", 0.1479, 0.8096, 0.959], ["Dy", 0.1286, 0.9648, 0.9316], ["Ho", 0.1492, 0.741, 0.7506], ["O", 0.7338, 0.4082, 0.7822], ["Ho", 0.1772, 0.2814, 0.8698], ["Ho", 0.0736, 0.6776, 0.8754], ["O", 0.1936, 0.1519, 0.7205], ["O", 0.3344, 0.4617, 0.9008]]}, "structure_after_r2scan": {"lattice_angstrom": [[9.567, 5.524, 0.0], [-9.567, 5.524, 0.0], [0.0, 0.0, 45.593]], "sites_fractional": [["Ga", 0.9977, 0.4996, 0.6164], ["Ga", 0.1626, 0.8291, 0.6172], ["Ga", 0.0009, 0.9975, 0.6149], ["Ga", 0.1647, 0.3301, 0.6174], ["Ga", 0.3336, 0.662, 0.6162], ["Ga", 0.3302, 0.1622, 0.6167], ["Ga", 0.4961, 0.4932, 0.6163], ["Ga", 0.6618, 0.8294, 0.6139], ["Ga", 0.4984, 0.9983, 0.6154], ["Ga", 0.6658, 0.3318, 0.6157], ["Ga", 0.8267, 0.6665, 0.6178], ["Ga", 0.8319, 0.1667, 0.6131], ["N", 0.1665, 0.6646, 0.6027], ["N", 0.3286, 0.9961, 0.6021], ["N", 0.1665, 0.1659, 0.602], ["N", 0.3308, 0.4955, 0.6018], ["N", 0.4959, 0.8308, 0.6012], ["N", 0.497, 0.3279, 0.602], ["N", 0.6607, 0.6617, 0.6015], ["N", 0.8326, 0.9975, 0.6013], ["N", 0.6641, 0.1646, 0.6007], ["N", 0.832, 0.5009, 0.6024], ["N", 0.9974, 0.8293, 0.6019], ["N", 0.0011, 0.3348, 0.6018], ["Ga", 0.1669, 0.6667, 0.5593], ["Ga", 0.3323, 0.9995, 0.5591], ["Ga", 0.1672, 0.1673, 0.5589], ["Ga", 0.3331, 0.4994, 0.5591], ["Ga", 0.499, 0.833, 0.5585], ["Ga", 0.4994, 0.3325, 0.559], ["Ga", 0.6661, 0.6654, 0.5588], ["Ga", 0.8335, 0.9995, 0.5583], ["Ga", 0.6658, 0.1664, 0.5583], ["Ga", 0.8333, 0.5006, 0.5592], ["Ga", 0.9996, 0.8322, 0.5591], ["Ga", 0.0013, 0.3346, 0.5588], ["N", 0.0, 0.5, 0.5444], ["N", 0.1667, 0.8333, 0.5444], ["N", 0.0, 0.0, 0.5444], ["N", 0.1667, 0.3333, 0.5444], ["N", 0.3333, 0.6667, 0.5444], ["N", 0.3333, 0.1667, 0.5444], ["N", 0.5, 0.5, 0.5444], ["N", 0.6667, 0.8333, 0.5444], ["N", 0.5, 0.0, 0.5444], ["N", 0.6667, 0.3333, 0.5444], ["N", 0.8333, 0.6667, 0.5444], ["N", 0.8333, 0.1667, 0.5444], ["Ga", 0.0, 0.5, 0.5015], ["Ga", 0.1667, 0.8333, 0.5015], ["Ga", 0.0, 0.0, 0.5015], ["Ga", 0.1667, 0.3333, 0.5015], ["Ga", 0.3333, 0.6667, 0.5015], ["Ga", 0.3333, 0.1667, 0.5015], ["Ga", 0.5, 0.5, 0.5015], ["Ga", 0.6667, 0.8333, 0.5015], ["Ga", 0.5, 0.0, 0.5015], ["Ga", 0.6667, 0.3333, 0.5015], ["Ga", 0.8333, 0.6667, 0.5015], ["Ga", 0.8333, 0.1667, 0.5015], ["N", 0.1667, 0.6667, 0.4874], ["N", 0.3333, 1.0, 0.4874], ["N", 0.1667, 0.1667, 0.4874], ["N", 0.3333, 0.5, 0.4874], ["N", 0.5, 0.8333, 0.4874], ["N", 0.5, 0.3333, 0.4874], ["N", 0.6667, 0.6667, 0.4874], ["N", 0.8333, 1.0, 0.4874], ["N", 0.6667, 0.1667, 0.4874], ["N", 0.8333, 0.5, 0.4874], ["N", 0.0, 0.8333, 0.4874], ["N", 1.0, 0.3333, 0.4874], ["Ga", 0.1667, 0.6667, 0.4445], ["Ga", 0.3333, 1.0, 0.4445], ["Ga", 0.1667, 0.1667, 0.4445], ["Ga", 0.3333, 0.5, 0.4445], ["Ga", 0.5, 0.8333, 0.4445], ["Ga", 0.5, 0.3333, 0.4445], ["Ga", 0.6667, 0.6667, 0.4445], ["Ga", 0.8333, 1.0, 0.4445], ["Ga", 0.6667, 0.1667, 0.4445], ["Ga", 0.8333, 0.5, 0.4445], ["Ga", 0.0, 0.8333, 0.4445], ["Ga", 1.0, 0.3333, 0.4445], ["N", 0.0, 0.5, 0.4305], ["N", 0.1667, 0.8333, 0.4305], ["N", 0.0, 0.0, 0.4305], ["N", 0.1667, 0.3333, 0.4305], ["N", 0.3333, 0.6667, 0.4305], ["N", 0.3333, 0.1667, 0.4305], ["N", 0.5, 0.5, 0.4305], ["N", 0.6667, 0.8333, 0.4305], ["N", 0.5, 0.0, 0.4305], ["N", 0.6667, 0.3333, 0.4305], ["N", 0.8333, 0.6667, 0.4305], ["N", 0.8333, 0.1667, 0.4305], ["Ga", 0.0, 0.5, 0.3875], ["Ga", 0.1667, 0.8333, 0.3875], ["Ga", 0.0, 0.0, 0.3875], ["Ga", 0.1667, 0.3333, 0.3875], ["Ga", 0.3333, 0.6667, 0.3875], ["Ga", 0.3333, 0.1667, 0.3875], ["Ga", 0.5, 0.5, 0.3875], ["Ga", 0.6667, 0.8333, 0.3875], ["Ga", 0.5, 0.0, 0.3875], ["Ga", 0.6667, 0.3333, 0.3875], ["Ga", 0.8333, 0.6667, 0.3875], ["Ga", 0.8333, 0.1667, 0.3875], ["N", 0.1667, 0.6667, 0.3735], ["N", 0.3333, 1.0, 0.3735], ["N", 0.1667, 0.1667, 0.3735], ["N", 0.3333, 0.5, 0.3735], ["N", 0.5, 0.8333, 0.3735], ["N", 0.5, 0.3333, 0.3735], ["N", 0.6667, 0.6667, 0.3735], ["N", 0.8333, 1.0, 0.3735], ["N", 0.6667, 0.1667, 0.3735], ["N", 0.8333, 0.5, 0.3735], ["N", 0.0, 0.8333, 0.3735], ["N", 1.0, 0.3333, 0.3735], ["H", 0.3333, 1.0, 0.3511], ["H", 0.1667, 0.1667, 0.3511], ["H", 0.3333, 0.5, 0.3511], ["H", 0.5, 0.8333, 0.3511], ["H", 0.6667, 0.6667, 0.3511], ["H", 0.6667, 0.1667, 0.3511], ["H", 0.8333, 0.5, 0.3511], ["H", 0.0, 0.8333, 0.3511], ["H", 1.0, 0.3333, 0.3511], ["Ga", 0.0088, 0.5015, 0.0009], ["Ga", 0.1672, 0.8304, 0.999], ["Ga", 0.998, 0.0054, 0.9983], ["Ga", 0.1719, 0.3323, 0.9984], ["Ga", 0.3383, 0.6667, 0.9983], ["Ga", 0.3274, 0.1591, 0.9983], ["Ga", 0.5007, 0.5005, 0.9968], ["Ga", 0.6706, 0.8434, 0.9997], ["Ga", 0.4979, 0.9997, 0.9982], ["Ga", 0.668, 0.3394, 0.9989], ["Ga", 0.8341, 0.671, 0.0092], ["Ga", 0.8315, 0.1726, 0.9987], ["N", 0.173, 0.6689, 0.0142], ["N", 0.3315, 0.997, 0.0137], ["N", 0.1658, 0.1649, 0.0139], ["N", 0.3374, 0.5013, 0.0133], ["N", 0.5012, 0.8359, 0.0136], ["N", 0.4975, 0.3329, 0.0122], ["N", 0.6651, 0.6695, 0.0134], ["N", 0.8352, 0.0071, 0.0141], ["N", 0.6634, 0.1701, 0.0132], ["N", 0.8381, 0.5037, 0.0142], ["N", 0.0027, 0.8387, 0.0136], ["N", 0.0035, 0.3328, 0.0136], ["Ga", 0.1687, 0.6675, 0.0567], ["Ga", 0.3339, 0.0002, 0.0563], ["Ga", 0.1668, 0.167, 0.0563], ["Ga", 0.3335, 0.5001, 0.056], ["Ga", 0.4993, 0.8339, 0.0563], ["Ga", 0.4988, 0.3329, 0.0557], ["Ga", 0.663, 0.6667, 0.0574], ["Ga", 0.834, 0.0016, 0.0565], ["Ga", 0.6658, 0.1663, 0.0561], ["Ga", 0.8338, 0.4979, 0.0578], ["Ga", 0.0036, 0.8373, 0.0574], ["Ga", 0.0008, 0.3321, 0.0564], ["N", 0.0, 0.5, 0.071], ["N", 0.1667, 0.8333, 0.071], ["N", 0.0, 0.0, 0.071], ["N", 0.1667, 0.3333, 0.071], ["N", 0.3333, 0.6667, 0.071], ["N", 0.3333, 0.1667, 0.071], ["N", 0.5, 0.5, 0.071], ["N", 0.6667, 0.8333, 0.071], ["N", 0.5, 0.0, 0.071], ["N", 0.6667, 0.3333, 0.071], ["N", 0.8333, 0.6667, 0.071], ["N", 0.8333, 0.1667, 0.071], ["Ga", 0.0, 0.5, 0.1139], ["Ga", 0.1667, 0.8333, 0.1139], ["Ga", 0.0, 0.0, 0.1139], ["Ga", 0.1667, 0.3333, 0.1139], ["Ga", 0.3333, 0.6667, 0.1139], ["Ga", 0.3333, 0.1667, 0.1139], ["Ga", 0.5, 0.5, 0.1139], ["Ga", 0.6667, 0.8333, 0.1139], ["Ga", 0.5, 0.0, 0.1139], ["Ga", 0.6667, 0.3333, 0.1139], ["Ga", 0.8333, 0.6667, 0.1139], ["Ga", 0.8333, 0.1667, 0.1139], ["N", 0.1667, 0.6667, 0.128], ["N", 0.3333, 1.0, 0.128], ["N", 0.1667, 0.1667, 0.128], ["N", 0.3333, 0.5, 0.128], ["N", 0.5, 0.8333, 0.128], ["N", 0.5, 0.3333, 0.128], ["N", 0.6667, 0.6667, 0.128], ["N", 0.8333, 1.0, 0.128], ["N", 0.6667, 0.1667, 0.128], ["N", 0.8333, 0.5, 0.128], ["N", 0.0, 0.8333, 0.128], ["N", 1.0, 0.3333, 0.128], ["Ga", 0.1667, 0.6667, 0.1709], ["Ga", 0.3333, 1.0, 0.1709], ["Ga", 0.1667, 0.1667, 0.1709], ["Ga", 0.3333, 0.5, 0.1709], ["Ga", 0.5, 0.8333, 0.1709], ["Ga", 0.5, 0.3333, 0.1709], ["Ga", 0.6667, 0.6667, 0.1709], ["Ga", 0.8333, 1.0, 0.1709], ["Ga", 0.6667, 0.1667, 0.1709], ["Ga", 0.8333, 0.5, 0.1709], ["Ga", 0.0, 0.8333, 0.1709], ["Ga", 1.0, 0.3333, 0.1709], ["N", 0.0, 0.5, 0.1849], ["N", 0.1667, 0.8333, 0.1849], ["N", 0.0, 0.0, 0.1849], ["N", 0.1667, 0.3333, 0.1849], ["N", 0.3333, 0.6667, 0.1849], ["N", 0.3333, 0.1667, 0.1849], ["N", 0.5, 0.5, 0.1849], ["N", 0.6667, 0.8333, 0.1849], ["N", 0.5, 0.0, 0.1849], ["N", 0.6667, 0.3333, 0.1849], ["N", 0.8333, 0.6667, 0.1849], ["N", 0.8333, 0.1667, 0.1849], ["Ga", 0.0, 0.5, 0.2279], ["Ga", 0.1667, 0.8333, 0.2279], ["Ga", 0.0, 0.0, 0.2279], ["Ga", 0.1667, 0.3333, 0.2279], ["Ga", 0.3333, 0.6667, 0.2279], ["Ga", 0.3333, 0.1667, 0.2279], ["Ga", 0.5, 0.5, 0.2279], ["Ga", 0.6667, 0.8333, 0.2279], ["Ga", 0.5, 0.0, 0.2279], ["Ga", 0.6667, 0.3333, 0.2279], ["Ga", 0.8333, 0.6667, 0.2279], ["Ga", 0.8333, 0.1667, 0.2279], ["N", 0.1667, 0.6667, 0.2419], ["N", 0.3333, 1.0, 0.2419], ["N", 0.1667, 0.1667, 0.2419], ["N", 0.3333, 0.5, 0.2419], ["N", 0.5, 0.8333, 0.2419], ["N", 0.5, 0.3333, 0.2419], ["N", 0.6667, 0.6667, 0.2419], ["N", 0.8333, 1.0, 0.2419], ["N", 0.6667, 0.1667, 0.2419], ["N", 0.8333, 0.5, 0.2419], ["N", 0.0, 0.8333, 0.2419], ["N", 1.0, 0.3333, 0.2419], ["H", 0.3333, 1.0, 0.2643], ["H", 0.1667, 0.1667, 0.2643], ["H", 0.3333, 0.5, 0.2643], ["H", 0.5, 0.8333, 0.2643], ["H", 0.6667, 0.6667, 0.2643], ["H", 0.6667, 0.1667, 0.2643], ["H", 0.8333, 0.5, 0.2643], ["H", 0.0, 0.8333, 0.2643], ["H", 1.0, 0.3333, 0.2643], ["O", 0.3014, 0.1313, 0.9585], ["O", 0.7085, 0.1117, 0.9], ["Ho", 0.8615, 0.3738, 0.7509], ["Dy", 0.6376, 0.0016, 0.7419], ["Ho", 0.946, 0.6465, 0.6857], ["Ho", 0.3276, 0.3216, 0.6863], ["O", 0.7898, 0.1743, 0.7737], ["O", 0.5021, 0.8119, 0.7131], ["Dy", 0.3656, 0.3146, 0.9307], ["Dy", 0.058, 0.9395, 0.8095], ["Ho", 0.8281, 0.3153, 0.682], ["O", 0.0025, 0.8127, 0.7203], ["O", 0.1989, 0.1379, 0.8995], ["O", 0.8426, 0.7381, 0.7874], ["O", 0.3314, 0.9842, 0.7096], ["O", 0.3468, 0.5037, 0.7109], ["O", 0.9015, 0.4564, 0.9033], ["O", 0.2858, 0.4553, 0.8368], ["O", 0.9757, 0.0278, 0.7771], ["Ho", 0.6374, 0.7192, 0.8098], ["Ho", 0.3133, 0.3383, 0.8022], ["O", 0.2167, 0.6807, 0.8399], ["O", 0.6403, 0.8329, 0.7699], ["Dy", 0.364, 0.8474, 0.8095], ["Dy", 0.8442, 0.5713, 0.8132], ["Dy", 0.142, 0.9784, 0.6862], ["O", 0.3407, 0.654, 0.6574], ["O", 0.5185, 0.514, 0.956], ["O", 0.4902, 0.5322, 0.781], ["O", 0.9805, 0.998, 0.9579], ["O", 0.427, 0.041, 0.834], ["O", 0.2048, 0.1449, 0.8345], ["Ho", 0.6412, 0.9429, 0.8679], ["Ho", 0.6211, 0.1843, 0.9336], ["Dy", 0.1168, 0.4323, 0.9296], ["O", 0.1689, 0.3306, 0.6582], ["O", 0.0063, 0.2772, 0.839], ["O", 0.2354, 0.8965, 0.8958], ["Ho", 0.5076, 0.1658, 0.6837], ["Dy", 0.3214, 0.8153, 0.9304], ["O", 0.4876, 0.2265, 0.9037], ["O", 0.6821, 0.8617, 0.9599], ["O", 0.7168, 0.1319, 0.8365], ["O", 0.9945, 0.4998, 0.6582], ["O", 0.1369, 0.3335, 0.7803], ["Ho", 0.8309, 0.0007, 0.6743], ["Ho", 0.8427, 0.0464, 0.9309], ["O", 0.5034, 0.7829, 0.8347], ["O", 0.6447, 0.6474, 0.7257], ["Ho", 0.5508, 0.6586, 0.6829], ["O", 0.7376, 0.859, 0.8998], ["O", 0.992, 0.3362, 0.7168], ["O", 0.8172, 0.4796, 0.7171], ["Ho", 0.0357, 0.1899, 0.7426], ["Ho", 0.861, 0.2913, 0.8712], ["O", 0.6687, 0.3195, 0.6559], ["Dy", 0.5927, 0.1831, 0.8028], ["O", 0.6579, 0.8341, 0.6544], ["O", 0.811, 0.1804, 0.959], ["O", 0.8403, 0.0083, 0.7219], ["Ho", 0.8323, 0.8284, 0.7461], ["Ho", 0.8803, 0.5558, 0.9392], ["Ho", 0.4379, 0.6517, 0.7488], ["O", 0.9981, 0.5488, 0.7794], ["Dy", 0.333, 0.0899, 0.7501], ["O", 0.8092, 0.9158, 0.8373], ["O", 0.938, 0.4832, 0.8423], ["O", 0.9978, 0.246, 0.9005], ["Ho", 0.3368, 0.0878, 0.8719], ["Ho", 0.5461, 0.7015, 0.933], ["O", 0.9396, 0.7351, 0.9077], ["O", 0.4736, 0.7998, 0.8992], ["O", 0.814, 0.6753, 0.6575], ["O", 0.1593, 0.6646, 0.7088], ["Dy", 0.5958, 0.4467, 0.7491], ["O", 0.6926, 0.3767, 0.959], ["O", 0.3555, 0.6682, 0.9576], ["O", 0.288, 0.6866, 0.774], ["O", 0.3228, 0.1533, 0.6586], ["O", 0.4869, 0.997, 0.6555], ["O", 0.4672, 0.2869, 0.7182], ["O", 0.1938, 0.6196, 0.9016], ["Dy", 0.1639, 0.4905, 0.686], ["O", 0.4835, 0.4765, 0.6568], ["O", 0.9958, 0.776, 0.8423], ["O", 0.1972, 0.3342, 0.9587], ["O", 0.6735, 0.1769, 0.7136], ["Dy", 0.8742, 0.1095, 0.81], ["O", 0.1532, 0.8186, 0.6586], ["Ho", 0.3487, 0.8256, 0.6832], ["Ho", 0.3452, 0.6276, 0.8687], ["Dy", 0.8284, 0.7701, 0.8705], ["O", 0.4838, 0.9965, 0.9575], ["O", 0.4844, 0.0187, 0.7715], ["Dy", 0.1122, 0.4854, 0.8126], ["O", 0.6934, 0.6022, 0.8415], ["O", 0.0189, 0.5075, 0.9611], ["O", 0.8368, 0.1694, 0.6535], ["O", 0.0035, 0.0, 0.6557], ["O", 0.4355, 0.2536, 0.7817], ["O", 0.1939, 0.9053, 0.7807], ["O", 0.1461, 0.8091, 0.9588], ["Dy", 0.1206, 0.9588, 0.9312], ["Ho", 0.1278, 0.7238, 0.7515], ["O", 0.7152, 0.3972, 0.7818], ["Ho", 0.1624, 0.2708, 0.8692], ["Ho", 0.0599, 0.6657, 0.8751], ["O", 0.1802, 0.1462, 0.7202], ["O", 0.3125, 0.447, 0.8996]]}, "definitions": "The barrier for holes is the channel's valence edge less the insulator's, and that for electrons is the insulator's conduction edge less the channel's. By our own rule, the glass's valence edge passes over one filled level for every 20 anions, which in oxides usually puts it 0.2 to 0.7 eV under the highest, and with nitrogen can put it further. Its conduction edge passes over up to as many empty levels that are spread over fewer than ten atoms.", "run_times": ["r²SCAN and HSE06 on the channel's crystal in our DFT code (4 atoms): 11 s on 16 vCPUs (Intel Xeon).", "melt, quench and vibrations of the glass with PET-MAD, 6 runs (100 atoms): 1,720 to 2,027 s each on 4 vCPUs (AMD EPYC).", "r²SCAN relaxation of the glass in our DFT code, 6 runs (100 atoms): 150 to 408 s each on 16 vCPUs (Intel Xeon).", "levels of the glass in our DFT code, once with HSE06 and twice with dielectric-dependent PBE0, 6 runs (100 atoms): 287 to 446 s each on 16 vCPUs (Intel Xeon).", "melt and quench of the insulator on the channel with PET-MAD, 10 runs (277 atoms): 789 to 1,380 s each on 16 vCPUs (AMD EPYC, Intel Xeon).", "r²SCAN relaxation of the stack in our DFT code, 10 runs (367 atoms): 320 to 744 s each on 16 vCPUs (AMD EPYC, Intel Xeon)."]}